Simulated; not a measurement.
{"series": "A free film of tetragonal (P4₂/nmc) Hf0.5Zr0.5O2 with (100) faces, 8 layers of cations thick, at its crystal's own lattice, with n × (O replaced by 2 F) on each face of the cell", "what_changes": "the number n", "about": "These values are gathered from the members' own records, and the series may have further members that aren't given here. A pair of members is compared in the methods that have both. The methods disagree on it if two put it in opposite orders, each by more than any stated margin, and it's otherwise too close to tell if one is within that margin. Signs are counted likewise. A percentage is null where the mean size is within the margin. Agreement between methods doesn't show that they're right.", "quantities": [{"quantity": "the mean surface energy of its two faces, against free HF and H2O at 0 K, in J/m²", "methods_and_checks": ["Single points, in VASP unless another code is named, on r²SCAN+rVV10 structures that the learned potential PET-MAD searched, at 0 K with static nuclei. One-shot HSE06 is HSE06's energy and levels on r²SCAN+rVV10's orbitals, without self-consistency. It hasn't been checked against measurements. A search with twice the effort, from another seed, found a lower form, by over 0.02 J/m², in 3 of 34 films with an ending or moved ions that keep their phase. The largest gain was 0.09 J/m², or 8% of their mean surface energy. The records give the forms so found, but a film with no such start may have missed as much."], "members": [{"member": "n = 1", "note": "A film that we count as having left this phase is 0.05 J/m² lower in r²SCAN+rVV10. The bare film that its change counts from is only metastable, 0.30 J/m² over one that has left the phase, in r²SCAN+rVV10.", "r²SCAN+rVV10": 0.502, "r²SCAN": 0.273, "PBEsol": 0.281, "LDA": 0.412, "one-shot HSE06": 0.21, "HSE06": 0.205}, {"member": "n = 2", "note": "A film that we count as having left this phase is 0.15 J/m² lower in r²SCAN+rVV10. Any faces with which it leaves its phase are passed over, so its faces needn't be those that it has at other thicknesses. The bare film that its change counts from is only metastable, 0.30 J/m² over one that has left the phase, in r²SCAN+rVV10.", "r²SCAN+rVV10": -0.289, "r²SCAN": -0.488, "PBEsol": -0.389, "LDA": -0.365, "one-shot HSE06": -0.464}, {"member": "n = 3", "note": "It was cut through a plane of cations, which left at least one face grooved or stepped, with its outer plane only partly filled. Its layers here are equal groups of cations in order of their heights as cut, and one may span two planes. It lies on another cut of the crystal than the one that breaks the fewest bonds, on which it ended higher or left its phase. Like films may lie on either cut, and a difference between them can be mainly due to that. The bare film that its change counts from lies on another cut of the crystal, so that change includes rearranging the film from one cut to the other. The bare film that its change counts from is only metastable, 0.30 J/m² over one that has left the phase, in r²SCAN+rVV10.", "r²SCAN+rVV10": -1.065, "r²SCAN": -1.235, "PBEsol": -1.026, "LDA": -1.13, "one-shot HSE06": -1.109}], "agreement": {"margin": 0.02, "all methods": {"on_each_member's_sign": {"agree": 3, "disagree": 0}, "on_each_pair's_order": {"agree": 3, "disagree": 0}}, "r²SCAN against r²SCAN+rVV10": {"on_each_member's_sign": {"agree": 3, "disagree": 0}, "on_each_pair's_order": {"agree": 3, "disagree": 0}, "mean_difference": -0.199, "mean_absolute_difference_as_percent_of_the_mean_size": 32.2, "mean_absolute_difference_in_changes_between_members_as_percent_of_their_mean_size": 3.8}, "PBEsol against r²SCAN+rVV10": {"on_each_member's_sign": {"agree": 3, "disagree": 0}, "on_each_pair's_order": {"agree": 3, "disagree": 0}, "mean_difference": -0.094, "mean_absolute_difference_as_percent_of_the_mean_size": 19.4, "mean_absolute_difference_in_changes_between_members_as_percent_of_their_mean_size": 16.6}, "LDA against r²SCAN+rVV10": {"on_each_member's_sign": {"agree": 3, "disagree": 0}, "on_each_pair's_order": {"agree": 3, "disagree": 0}, "mean_difference": -0.077, "mean_absolute_difference_as_percent_of_the_mean_size": 12.4, "mean_absolute_difference_in_changes_between_members_as_percent_of_their_mean_size": 1.6}, "one-shot HSE06 against r²SCAN+rVV10": {"on_each_member's_sign": {"agree": 3, "disagree": 0}, "on_each_pair's_order": {"agree": 3, "disagree": 0}, "mean_difference": -0.17, "mean_absolute_difference_as_percent_of_the_mean_size": 27.5, "mean_absolute_difference_in_changes_between_members_as_percent_of_their_mean_size": 15.8}}}, {"quantity": "the film's energy over the compound's usual crystal, against free HF and H2O at 0 K, in meV per cation", "methods_and_checks": ["Single points, in VASP unless another code is named, on r²SCAN+rVV10 structures that the learned potential PET-MAD searched, at 0 K with static nuclei. One-shot HSE06 is HSE06's energy and levels on r²SCAN+rVV10's orbitals, without self-consistency. It hasn't been checked against measurements. A search with twice the effort, from another seed, found a lower form, by over 0.02 J/m², in 3 of 34 films with an ending or moved ions that keep their phase. The largest gain was 0.09 J/m², or 8% of their mean surface energy. The records give the forms so found, but a film with no such start may have missed as much."], "members": [{"member": "n = 1", "note": "A film that we count as having left this phase is 0.05 J/m² lower in r²SCAN+rVV10. The bare film that its change counts from is only metastable, 0.30 J/m² over one that has left the phase, in r²SCAN+rVV10.", "r²SCAN+rVV10": 239.9, "r²SCAN": 192.6, "PBEsol": 188.0, "LDA": 203.7, "one-shot HSE06": 186.3, "HSE06": 183.7}, {"member": "n = 2", "note": "A film that we count as having left this phase is 0.15 J/m² lower in r²SCAN+rVV10. Any faces with which it leaves its phase are passed over, so its faces needn't be those that it has at other thicknesses. The bare film that its change counts from is only metastable, 0.30 J/m² over one that has left the phase, in r²SCAN+rVV10.", "r²SCAN+rVV10": 11.0, "r²SCAN": -27.5, "PBEsol": -6.0, "LDA": -21.2, "one-shot HSE06": -8.7}, {"member": "n = 3", "note": "It was cut through a plane of cations, which left at least one face grooved or stepped, with its outer plane only partly filled. Its layers here are equal groups of cations in order of their heights as cut, and one may span two planes. It lies on another cut of the crystal than the one that breaks the fewest bonds, on which it ended higher or left its phase. Like films may lie on either cut, and a difference between them can be mainly due to that. The bare film that its change counts from lies on another cut of the crystal, so that change includes rearranging the film from one cut to the other. The bare film that its change counts from is only metastable, 0.30 J/m² over one that has left the phase, in r²SCAN+rVV10.", "r²SCAN+rVV10": -213.7, "r²SCAN": -243.8, "PBEsol": -190.4, "LDA": -242.6, "one-shot HSE06": -195.4}], "agreement": {"margin": 3.0, "all methods": {"on_each_member's_sign": {"agree": 2, "disagree": 1}, "on_each_pair's_order": {"agree": 3, "disagree": 0}}, "r²SCAN against r²SCAN+rVV10": {"on_each_member's_sign": {"agree": 2, "disagree": 1}, "on_each_pair's_order": {"agree": 3, "disagree": 0}, "mean_difference": -38.6, "mean_absolute_difference_as_percent_of_the_mean_size": 24.9, "mean_absolute_difference_in_changes_between_members_as_percent_of_their_mean_size": 3.8}, "PBEsol against r²SCAN+rVV10": {"on_each_member's_sign": {"agree": 2, "disagree": 1}, "on_each_pair's_order": {"agree": 3, "disagree": 0}, "mean_difference": -15.2, "mean_absolute_difference_as_percent_of_the_mean_size": 19.8, "mean_absolute_difference_in_changes_between_members_as_percent_of_their_mean_size": 16.6}, "LDA against r²SCAN+rVV10": {"on_each_member's_sign": {"agree": 2, "disagree": 1}, "on_each_pair's_order": {"agree": 3, "disagree": 0}, "mean_difference": -32.4, "mean_absolute_difference_as_percent_of_the_mean_size": 20.9, "mean_absolute_difference_in_changes_between_members_as_percent_of_their_mean_size": 1.6}, "one-shot HSE06 against r²SCAN+rVV10": {"on_each_member's_sign": {"agree": 2, "disagree": 1}, "on_each_pair's_order": {"agree": 3, "disagree": 0}, "mean_difference": -18.3, "mean_absolute_difference_as_percent_of_the_mean_size": 19.7, "mean_absolute_difference_in_changes_between_members_as_percent_of_their_mean_size": 15.9}}}, {"quantity": "the film's gap, in eV", "methods_and_checks": ["Single points, in VASP unless another code is named, on r²SCAN+rVV10 structures that the learned potential PET-MAD searched, at 0 K with static nuclei. One-shot HSE06 is HSE06's energy and levels on r²SCAN+rVV10's orbitals, without self-consistency. The crystals' ionisation energies in HSE06, one-shot or self-consistent, against 9 from photoemission on oxides and GaN: 7% off on average (our mark is 10%), and 3 are too large in size; the changes between them are 71% off (mark 50%), and 24 of 27 go the right way. This missed our marks. A search with twice the effort, from another seed, found a lower form, by over 0.02 J/m², in 3 of 34 films with an ending or moved ions that keep their phase. The largest gain was 0.09 J/m², or 8% of their mean surface energy. The records give the forms so found, but a film with no such start may have missed as much. One-shot gaps are wider than self-consistent ones by 10% in TiO2, 32% in CeO2, and within 5% of them in our other compounds that had both."], "members": [{"member": "n = 1", "note": "A film that we count as having left this phase is 0.05 J/m² lower in r²SCAN+rVV10. The bare film that its change counts from is only metastable, 0.30 J/m² over one that has left the phase, in r²SCAN+rVV10.", "r²SCAN+rVV10": 4.62, "one-shot HSE06": 5.87, "HSE06": 5.78}, {"member": "n = 2", "note": "A film that we count as having left this phase is 0.15 J/m² lower in r²SCAN+rVV10. Any faces with which it leaves its phase are passed over, so its faces needn't be those that it has at other thicknesses. The bare film that its change counts from is only metastable, 0.30 J/m² over one that has left the phase, in r²SCAN+rVV10.", "r²SCAN+rVV10": 4.95, "one-shot HSE06": 6.2}, {"member": "n = 3", "note": "It was cut through a plane of cations, which left at least one face grooved or stepped, with its outer plane only partly filled. Its layers here are equal groups of cations in order of their heights as cut, and one may span two planes. It lies on another cut of the crystal than the one that breaks the fewest bonds, on which it ended higher or left its phase. Like films may lie on either cut, and a difference between them can be mainly due to that. The bare film that its change counts from lies on another cut of the crystal, so that change includes rearranging the film from one cut to the other. The bare film that its change counts from is only metastable, 0.30 J/m² over one that has left the phase, in r²SCAN+rVV10.", "r²SCAN+rVV10": 4.9, "one-shot HSE06": 6.17}], "agreement": {"margin": 0.05, "all methods": {"on_each_member's_sign": {"agree": 3, "disagree": 0}, "on_each_pair's_order": {"agree": 2, "disagree": 0, "too_close_to_tell": 1}}, "one-shot HSE06 against r²SCAN+rVV10": {"on_each_member's_sign": {"agree": 3, "disagree": 0}, "on_each_pair's_order": {"agree": 2, "disagree": 0, "too_close_to_tell": 1}, "mean_difference": 1.26, "mean_absolute_difference_as_percent_of_the_mean_size": 26.1, "mean_absolute_difference_in_changes_between_members_as_percent_of_their_mean_size": 6.1}}}, {"quantity": "the crystal's ionisation energy through the film's faces, as their mean, in eV", "methods_and_checks": ["Single points, in VASP unless another code is named, on r²SCAN+rVV10 structures that the learned potential PET-MAD searched, at 0 K with static nuclei. One-shot HSE06 is HSE06's energy and levels on r²SCAN+rVV10's orbitals, without self-consistency. The crystals' ionisation energies in HSE06, one-shot or self-consistent, against 9 from photoemission on oxides and GaN: 7% off on average (our mark is 10%), and 3 are too large in size; the changes between them are 71% off (mark 50%), and 24 of 27 go the right way. This missed our marks. A search with twice the effort, from another seed, found a lower form, by over 0.02 J/m², in 3 of 34 films with an ending or moved ions that keep their phase. The largest gain was 0.09 J/m², or 8% of their mean surface energy. The records give the forms so found, but a film with no such start may have missed as much. One-shot gaps are wider than self-consistent ones by 10% in TiO2, 32% in CeO2, and within 5% of them in our other compounds that had both."], "members": [{"member": "n = 1", "note": "A film that we count as having left this phase is 0.05 J/m² lower in r²SCAN+rVV10. The bare film that its change counts from is only metastable, 0.30 J/m² over one that has left the phase, in r²SCAN+rVV10.", "r²SCAN+rVV10": 8.37, "one-shot HSE06": 9.08, "HSE06": 9.12}, {"member": "n = 2", "note": "A film that we count as having left this phase is 0.15 J/m² lower in r²SCAN+rVV10. Any faces with which it leaves its phase are passed over, so its faces needn't be those that it has at other thicknesses. The bare film that its change counts from is only metastable, 0.30 J/m² over one that has left the phase, in r²SCAN+rVV10.", "r²SCAN+rVV10": 9.91, "one-shot HSE06": 10.61}, {"member": "n = 3", "note": "It was cut through a plane of cations, which left at least one face grooved or stepped, with its outer plane only partly filled. Its layers here are equal groups of cations in order of their heights as cut, and one may span two planes. It lies on another cut of the crystal than the one that breaks the fewest bonds, on which it ended higher or left its phase. Like films may lie on either cut, and a difference between them can be mainly due to that. The bare film that its change counts from lies on another cut of the crystal, so that change includes rearranging the film from one cut to the other. The bare film that its change counts from is only metastable, 0.30 J/m² over one that has left the phase, in r²SCAN+rVV10.", "r²SCAN+rVV10": 9.58, "one-shot HSE06": 10.28}], "agreement": {"margin": 0.05, "all methods": {"on_each_member's_sign": {"agree": 3, "disagree": 0}, "on_each_pair's_order": {"agree": 3, "disagree": 0}}, "one-shot HSE06 against r²SCAN+rVV10": {"on_each_member's_sign": {"agree": 3, "disagree": 0}, "on_each_pair's_order": {"agree": 3, "disagree": 0}, "mean_difference": 0.703, "mean_absolute_difference_as_percent_of_the_mean_size": 7.6, "mean_absolute_difference_in_changes_between_members_as_percent_of_their_mean_size": 0.6}}}, {"quantity": "the energy of the change from the bare film, against free HF and H2O at 0 K, in eV for each (O replaced by 2 F)", "methods_and_checks": ["Single points, in VASP unless another code is named, on r²SCAN+rVV10 structures that the learned potential PET-MAD searched, at 0 K with static nuclei. One-shot HSE06 is HSE06's energy and levels on r²SCAN+rVV10's orbitals, without self-consistency. It hasn't been checked against measurements. A search with twice the effort, from another seed, found a lower form, by over 0.02 J/m², in 3 of 34 films with an ending or moved ions that keep their phase. The largest gain was 0.09 J/m², or 8% of their mean surface energy. The records give the forms so found, but a film with no such start may have missed as much."], "members": [{"member": "n = 1", "note": "A film that we count as having left this phase is 0.05 J/m² lower in r²SCAN+rVV10. The bare film that its change counts from is only metastable, 0.30 J/m² over one that has left the phase, in r²SCAN+rVV10.", "r²SCAN+rVV10": -3.239, "r²SCAN": -3.18, "PBEsol": -2.937, "LDA": -3.288, "one-shot HSE06": -3.087, "HSE06": -3.097}, {"member": "n = 2", "note": "A film that we count as having left this phase is 0.15 J/m² lower in r²SCAN+rVV10. Any faces with which it leaves its phase are passed over, so its faces needn't be those that it has at other thicknesses. The bare film that its change counts from is only metastable, 0.30 J/m² over one that has left the phase, in r²SCAN+rVV10.", "r²SCAN+rVV10": -2.535, "r²SCAN": -2.47, "PBEsol": -2.245, "LDA": -2.543, "one-shot HSE06": -2.324}, {"member": "n = 3", "note": "It was cut through a plane of cations, which left at least one face grooved or stepped, with its outer plane only partly filled. Its layers here are equal groups of cations in order of their heights as cut, and one may span two planes. It lies on another cut of the crystal than the one that breaks the fewest bonds, on which it ended higher or left its phase. Like films may lie on either cut, and a difference between them can be mainly due to that. The bare film that its change counts from lies on another cut of the crystal, so that change includes rearranging the film from one cut to the other. The bare film that its change counts from is only metastable, 0.30 J/m² over one that has left the phase, in r²SCAN+rVV10.", "r²SCAN+rVV10": -2.289, "r²SCAN": -2.224, "PBEsol": -1.988, "LDA": -2.286, "one-shot HSE06": -2.047}], "agreement": {"margin": 0.03, "all methods": {"on_each_member's_sign": {"agree": 3, "disagree": 0}, "on_each_pair's_order": {"agree": 3, "disagree": 0}}, "r²SCAN against r²SCAN+rVV10": {"on_each_member's_sign": {"agree": 3, "disagree": 0}, "on_each_pair's_order": {"agree": 3, "disagree": 0}, "mean_difference": 0.063, "mean_absolute_difference_as_percent_of_the_mean_size": 2.3, "mean_absolute_difference_in_changes_between_members_as_percent_of_their_mean_size": 0.6}, "PBEsol against r²SCAN+rVV10": {"on_each_member's_sign": {"agree": 3, "disagree": 0}, "on_each_pair's_order": {"agree": 3, "disagree": 0}, "mean_difference": 0.298, "mean_absolute_difference_as_percent_of_the_mean_size": 11.1, "mean_absolute_difference_in_changes_between_members_as_percent_of_their_mean_size": 1.3}, "LDA against r²SCAN+rVV10": {"on_each_member's_sign": {"agree": 3, "disagree": 0}, "on_each_pair's_order": {"agree": 3, "disagree": 0}, "mean_difference": -0.018, "mean_absolute_difference_as_percent_of_the_mean_size": 0.7, "mean_absolute_difference_in_changes_between_members_as_percent_of_their_mean_size": 5.5}, "one-shot HSE06 against r²SCAN+rVV10": {"on_each_member's_sign": {"agree": 3, "disagree": 0}, "on_each_pair's_order": {"agree": 3, "disagree": 0}, "mean_difference": 0.202, "mean_absolute_difference_as_percent_of_the_mean_size": 7.5, "mean_absolute_difference_in_changes_between_members_as_percent_of_their_mean_size": 9.5}}}, {"quantity": "the mean surface stress, in N/m", "methods_and_checks": ["Single points, in VASP unless another code is named, on r²SCAN+rVV10 structures that the learned potential PET-MAD searched, at 0 K with static nuclei. One-shot HSE06 is HSE06's energy and levels on r²SCAN+rVV10's orbitals, without self-consistency. It hasn't been checked against measurements. A search with twice the effort, from another seed, found a lower form, by over 0.02 J/m², in 3 of 34 films with an ending or moved ions that keep their phase. The largest gain was 0.09 J/m², or 8% of their mean surface energy. The records give the forms so found, but a film with no such start may have missed as much."], "members": [{"member": "n = 1", "note": "A film that we count as having left this phase is 0.05 J/m² lower in r²SCAN+rVV10. The bare film that its change counts from is only metastable, 0.30 J/m² over one that has left the phase, in r²SCAN+rVV10.", "r²SCAN+rVV10": 0.62}, {"member": "n = 2", "note": "A film that we count as having left this phase is 0.15 J/m² lower in r²SCAN+rVV10. Any faces with which it leaves its phase are passed over, so its faces needn't be those that it has at other thicknesses. The bare film that its change counts from is only metastable, 0.30 J/m² over one that has left the phase, in r²SCAN+rVV10.", "r²SCAN+rVV10": 0.0}, {"member": "n = 3", "note": "It was cut through a plane of cations, which left at least one face grooved or stepped, with its outer plane only partly filled. Its layers here are equal groups of cations in order of their heights as cut, and one may span two planes. It lies on another cut of the crystal than the one that breaks the fewest bonds, on which it ended higher or left its phase. Like films may lie on either cut, and a difference between them can be mainly due to that. The bare film that its change counts from lies on another cut of the crystal, so that change includes rearranging the film from one cut to the other. The bare film that its change counts from is only metastable, 0.30 J/m² over one that has left the phase, in r²SCAN+rVV10.", "r²SCAN+rVV10": 0.06}]}]}